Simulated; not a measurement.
{"formula": "Hf2Zr4C3Sb3", "space_group": "C2/c", "property": "orbital make-up of the electronic states", "method": {"name": "r²SCAN, with Löwdin's projections of the states", "program": "our DFT code", "known_error": "In our tests on 61 crystals, our DFT code and VASP agreed within 0.05 eV on a centre and 1 point on a share nine times in ten, but another choice of orbitals often changes a share by 10 to 60% of itself, and typically moves a centre by 0.1 eV, or by 0.3 for an early metal's d and 0.7 for a metal's p."}, "notes": ["Our DFT code projects the states on free atoms' orbitals, made orthogonal by Löwdin's method, and our own script averages over energy, so counts and shares are approximate.", "A shell's centre is the mean energy of the middle 80% of its filled states, over all its element's atoms, and its marks are the means around their 10% and 90% points. Its count includes its share of the bonds, so a formally empty shell has one too.", "Energies are from the Fermi level, and states are counted down to −17 eV. A shell may have gaps between its marks, so its centre is a mean and needn't be a level. Weight in a distant band can pull a mark far out, and the centre too.", "Densities of states are of both spins, and are converged to about 5%, except beside narrow peaks and in dips. Those at the Fermi level are averaged over about 0.1 eV, so beside a steep edge they take in its tail.", "The rest of the states lies in shells that aren't named, such as most elements' outer s, or in no orbital, as between the atoms. Most metals' empty p shells aren't projected on, so their neighbours' counts and shares take in part of that weight.", "These states are calculated without spin–orbit coupling, which would split Hf 5d and Sb 5p."], "values": {"filled_shells": {"Hf 5d": {"electrons_per_atom": 3.0, "centre_eV": null, "lower_mark_eV": null, "upper_mark_eV": -0.6}, "Zr 4d": {"electrons_per_atom": 3.0, "centre_eV": null, "lower_mark_eV": null, "upper_mark_eV": -0.5}, "C 2p": {"electrons_per_atom": 3.3, "centre_eV": -3.45, "lower_mark_eV": -4.9, "upper_mark_eV": -2.6}, "Sb 5s": {"electrons_per_atom": 1.6, "centre_eV": -9.92, "lower_mark_eV": -11.6, "upper_mark_eV": -6.2}, "Sb 5p": {"electrons_per_atom": 3.5, "centre_eV": -3.41, "lower_mark_eV": -6.1, "upper_mark_eV": -0.8}}, "states_at_the_fermi_level_per_eV_per_atom": 0.46, "mean_states_per_eV_per_atom_in_ranges_from_the_fermi_level": {"−1.5 to 0 eV": 0.37, "−0.3 to 0 eV": 0.53, "0 to 0.3 eV": 0.43, "0 to 1.5 eV": 0.41}, "shares_at_the_fermi_level_percent": {"Zr 4d": 42, "Sb 5p": 30, "Hf 5d": 18, "C 2p": 5, "Sb 5s": 1, "the rest": 4}, "states_at_the_fermi_level_per_eV_per_atom_of_its_element": {"Hf 5d": 0.49, "Zr 4d": 0.57, "C 2p": 0.094, "Sb 5s": 0.023, "Sb 5p": 0.56}}, "structure": {"cell": {"a": 10.342, "b": 5.969, "c": 14.265, "beta": 104}, "sites": [["Hf", "8f", 0.0557, 0.084, 0.9145], ["Zr", "8f", 0.1129, 0.4183, 0.0885], ["Zr", "8f", 0.2197, 0.4157, 0.4115], ["C", "4c", 0.25, 0.25, 0], ["C", "8f", 0.0817, 0.2453, 0.5], ["Sb", "4e", 0, 0.5887, 0.25], ["Sb", "8f", 0.1639, 0.0805, 0.2497]], "relaxed_in": "r²SCAN", "starting_structure": "a calculated one from the Open Quantum Materials Database"}, "ground_state": {"method": "r²SCAN", "program": "our DFT code", "energy_above_hull_meV_per_atom": 58, "magnetic_order": "none"}, "notes_on_the_results": {"notes": ["Part of Hf 5d lies far down, among the s bands, which pull its lower mark down to −9.0 eV, and can pull its centre too, which comes out at −3.26 eV, so neither is given as a value.", "Part of Zr 4d lies far down, among the s bands, which pull its lower mark down to −8.0 eV, and can pull its centre too, which comes out at −2.88 eV, so neither is given as a value.", "Within 1.5 eV of the Fermi level the density of states, per eV and atom and averaged over about 0.1 eV, is highest (0.53) at +1.25 eV. Within 1.5 eV of the Fermi level it is lowest (0.21) at −1.15 eV."]}, "run_times": {"this_property": ["Our DFT code, r²SCAN single point with density of states (24 atoms, 7×7×7 k-mesh, 13×13×13 k-mesh for the density of states): 9.6 min on 16 vCPUs (Intel Xeon)."]}}